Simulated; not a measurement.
{"subject": "Diffusion of one Ru adatom on Ru(0001) with Sb in a quarter of its top layer", "series": ["Adatoms on Ru(0001) with Sb in a quarter of its top layer, in which the adatom changes", "Ru adatoms on Ru(0001), with a solute in a quarter of its top layer, in which the solute changes"], "substrate": "The cell has Ru₆₀Sb₄ and one adatom, in 10.76 × 10.76 Å at 60°, and is 21.9 Å high. It was cut from the hcp crystal (a = 2.691 Å in PBEsol, and r²SCAN+rVV10's c/a of 1.577), with close-packed rows along x, and its lowest 32 atoms are held. The added element's arrangement is a chosen model, p(2×2), and wasn't compared with others, such as mixed, clustered or misfitted ones. The clean slab was relaxed in each semilocal method, also from one random shake, which found nothing lower by over 0.02 eV. No other reconstruction was tried, whatever the real face does.", "method": {"PBEsol": "Plane-wave PAW in the DFT code, with a cutoff of 420 eV (the middle of a smooth one), 3 × 3 k-points centred on Γ, Gaussian smearing of 0.15 eV extrapolated to zero, and a dipole correction. Spin is collinear, with a free moment. Each site and saddle is converged to 0.03 eV/Å on DFT's own forces, and each saddle's DFT curvature along its path is negative or nearly zero, unless a doubt says otherwise. Forces had an SCF tolerance of 1e-6 eV an atom, which is looser than the default. Each energy had the default, and the program's search for lower electronic states. In a magnetic slab that search keeps the order of the slab's moments.", "r²SCAN+rVV10": "Converged in the same way at its own lattice constant (+0.2%), with a cutoff of 450 eV. Its points began at PBEsol's, and it had no search of its own for other sites or paths.", "RPBE": "Converged in the same way at its own lattice constant (+1.6%), with a cutoff of 420 eV. Its points began at PBEsol's, and it had no search of its own for other sites or paths.", "search": "The learned potential PET-MAD-S v1.6.0 and then PET-OMAD-S v1.0.0, corrected to this case's 39 PBEsol points, proposed the structures. From 9 unlike places it found 3 sites and traced 3 paths between sites, and 9 exchanges with one surface atom, of which DFT followed the lowest if it came within about 0.6 eV of the hops. Every energy here is DFT's, but which sites a saddle joins, and the stability of each point in other directions, rest on that corrected potential.", "left_out": "The energies have no zero-point or thermal part, and no spin–orbit coupling. The cell is neutral, and the surface has no defects but those named."}, "known_errors": ["No measurement on a strained, capped, alloyed or partly covered metal was compared. Against 87 measured barriers on flat faces, mostly of metals, r²SCAN+rVV10's median error is 26% (0.08 eV), more often too high than too low, which misses our mark of 20%. Between cases that share an adatom or a substrate and differ by over 0.1 eV, it has the right order in 169 of 186 pairs, with a mean error of 47% of the mean difference. The measurements have errors too, and those of different laboratories sometimes differ severalfold. On the 67 that all three have, the median errors are 25% in r²SCAN+rVV10, 26% in PBEsol and 19% in RPBE.", "Against 26 measured adsorption energies of metal atoms, nearly all on metals, r²SCAN+rVV10's median error is 26% (0.53 eV; always guessing the measured median gives 15%), and it binds too strongly in 21. That misses our mark of 10%.", "A harder search from other starts, begun on another potential, was made for 24 random cases of this sort. It changed none of 31 barriers by over 0.03 eV, and 2 more had a value in only one of the searches. Rearranged structures are only met by chance, and it met one over 0.1 eV below the usual search's lowest in 1 of those cases. In one its lowest site was 1.6 eV (20%) higher.", "In 15 random cases on flat metals, two more layers with a finer k-mesh and more vacuum changed barriers by a mean of 0.01 eV (2% of their mean size) and at most 0.03 eV, and adsorption energies by a mean of 0.04 eV (1% or less of their mean size) and at most 0.14 eV. In 1 case the larger cell gave no barrier. In one more the two cells' lowest sites were unlike structures, 2.8 eV apart.", "In 11 random cases on flat metals, a wider cell changed barriers by a mean of 0.01 eV (3% of their mean size) and at most 0.07 eV, and adsorption energies by a mean of 0.04 eV (1% of their mean size) and at most 0.11 eV. In one more the two cells' lowest sites were unlike structures, 1.1 eV apart."], "meanings": "An adsorption energy is from the clean slab and the free atom, and is negative where the atom binds. A barrier for hopping is the highest saddle on the lowest route that was found from the adatom's lowest site to a copy of it, less that site's energy. A structure counts as rearranged, and not as a site, if an atom of the slab has left its place, or if the adatom lies over 2 Å below where it would touch the slab from above (by covalent radii). In an exchange the adatom takes a surface atom's place, and that atom becomes the adatom. Its barrier also counts from the lowest site.", "doubts": ["Some of these results are doubtful; see the notes after them."], "energies_eV": {"barrier for hopping, in the easiest direction": {"PBEsol": 0.675, "r²SCAN+rVV10": 0.566, "RPBE": 0.59}, "barrier for exchange with a surface atom": {"PBEsol": 0.74}, "adsorption energy": {"PBEsol": -5.529, "r²SCAN+rVV10": -4.408, "RPBE": -4.101}, "energy after an exchange, from the adatom's lowest site": {"PBEsol": -2.917}}, "not_found": ["The barrier for exchange with a surface atom isn't given in r²SCAN+rVV10 and RPBE. Its saddle lies 0.42 and 0.52 eV above the lowest site, but it begins at another site, and in r²SCAN+rVV10 the lowest way to there that was traced takes about 0.57 eV."], "agreement_between_methods": ["The barrier for hopping spans 0.109 eV among these 3 methods, or 18% of their mean size.", "The adsorption energy spans 1.428 eV among these 3 methods, or 31% of their mean size.", "They agree on the sign of each energy that more than one of them gives."], "rates_per_second": {"about": "At 25, 100, 250 and 400 °C, for crossing one copy of that saddle from the site that its barrier counts from, by transition-state theory with no tunnelling or recrossing. Every method takes PBEsol's prefactors, which treat the adatom alone, on a held slab, as a quantum harmonic oscillator. The prefactors haven't been checked against measurements, and an error of 0.1 eV in a barrier changes a rate 49-fold at 25 °C and 5.6-fold at 400 °C.", "hopping, in the easiest direction": {"prefactor": "2.5e12, 2.5e12, 2.5e12, 2.5e12 (from vibrations of 3.3, 3.3 and 6.4 THz at the site, and 4.2 and 6.6 THz across the saddle)", "PBEsol": "9.6e0, 1.9e3, 7.7e5, 2.2e7", "r²SCAN+rVV10": "6.7e2, 5.6e4, 8.7e6, 1.4e8", "RPBE": "2.6e2, 2.6e4, 5.1e6, 9.4e7", "fastest_over_slowest": "70, 30, 11, 6.5"}, "exchange with a surface atom": {"prefactor": "2.5e12, 2.5e12, 2.5e12, 2.5e12 (assumed to be that for hopping in the easiest direction, so these rates may be tenfold off or more)", "PBEsol": "7.6e-1, 2.5e2, 1.8e5, 7.1e6"}}, "routes_in_PBEsol": {"barrier for hopping, in the easiest direction": "Routes of this height span the whole plane. On the corrected potential one of them has 4 moves, of 0.3, 2.6, 2.5 and 0.3 Å, and advances by (2.7, 4.7) Å.", "barrier for exchange with a surface atom": "On the corrected potential the Sb atom that is pushed out ends 3.0 Å from where the adatom was."}, "sites_and_saddles_in_PBEsol": {"lowest site": {"place": "an hcp hollow (above an atom of the second layer)", "nearest_neighbours_A": "3 Ru at 2.36", "height_over_the_clean_slab's_outermost_atom_A": 1.32, "most_displaced_atom_of_the_slab": "Ru, by 0.14 Å", "adatom's_Bader_charge_e": -0.08, "adatom's_Hirshfeld_moment_muB": 0.0, "change_in_the_work_function_eV": -0.37, "atoms_around_the_adatom_A": "Ru 0.00 0.00 0.00; Ru -1.44 -0.83 -1.67; Ru 1.44 -0.83 -1.67; Ru 0.00 1.66 -1.67; Sb 2.73 1.58 -1.31; Sb 0.00 -3.15 -1.31; Sb -2.73 1.58 -1.31; Ru 0.00 0.00 -3.84"}, "saddle of the hop": {"energy_over_the_lowest_site_eV": 0.675, "place": "0.4 Å from a bridge", "nearest_neighbours_A": "1 Ru at 2.23, 1 Sb at 2.50", "height_over_the_clean_slab's_outermost_atom_A": 1.48, "most_displaced_atom_of_the_slab": "Sb, by 0.31 Å", "adatom's_Bader_charge_e": -0.13, "adatom's_Hirshfeld_moment_muB": 0.0, "change_in_the_work_function_eV": -0.3, "adatom's_rough_share_of_the_motion_along_the_path": 0.89, "atoms_around_the_adatom_A": "Ru 0.00 0.00 0.00; Ru -1.08 0.16 -1.95; Sb 2.00 0.24 -1.47; Ru 0.38 -2.01 -1.84; Ru 0.38 2.41 -1.89; Ru -2.36 -2.17 -1.94; Sb -3.64 0.24 -1.38; Ru -2.35 2.60 -1.90; Ru 0.36 0.95 -4.00"}, "saddle of the exchange": {"energy_over_the_lowest_site_eV": 0.74, "nearest_neighbours_A": "1 Ru at 2.35, 1 Ru at 2.36, 1 Sb at 2.52, 1 Ru at 2.78", "height_over_the_clean_slab's_outermost_atom_A": 0.95, "most_displaced_atom_of_the_slab": "Sb, by 1.99 Å, with its neighbours 1 Ru at 2.52, 1 Ru at 2.59, 1 Ru at 2.62 Å", "adatom's_Bader_charge_e": -0.13, "adatom's_Hirshfeld_moment_muB": 0.0, "change_in_the_work_function_eV": 0.0, "adatom's_rough_share_of_the_motion_along_the_path": 0.62, "atoms_around_the_adatom_A": "Ru 0.00 0.00 0.00; Ru -1.76 -0.64 -1.41; Ru -0.42 1.85 -1.40; Sb 2.16 -1.18 0.55; Ru 2.06 1.33 -1.30; Ru -0.23 -2.67 -1.35; Ru -0.35 0.16 -3.46; Ru -3.11 1.77 -1.37; Ru 2.30 -2.89 -1.43; Ru 3.74 -0.65 -1.43; Ru 2.30 0.15 -3.47; Ru 0.98 -2.13 -3.47"}, "end of the exchange": {"energy_over_the_lowest_site_eV": -2.917, "nearest_neighbours_A": "2 Ru at 2.57, 2 Ru at 2.58, 1 Ru at 2.61, 1 Sb at 2.62, 2 Ru at 2.63, 2 Ru at 2.70", "height_over_the_clean_slab's_outermost_atom_A": -0.47, "most_displaced_atom_of_the_slab": "Sb, by 2.21 Å, with its neighbours 1 Ru at 2.62, 2 Ru at 2.65 Å", "place": "in the place of the atom that it pushed out", "adatom's_Bader_charge_e": -0.1, "adatom's_Hirshfeld_moment_muB": 0.0, "change_in_the_work_function_eV": 0.06, "atoms_around_the_adatom_A": "Ru 0.00 0.00 0.00; Ru -1.35 0.73 -2.06; Ru 1.35 0.73 -2.06; Ru 1.31 2.23 0.02; Ru -1.31 2.23 0.02; Ru 0.00 -1.61 -2.05; Sb 0.00 -1.48 2.16; Ru 2.63 -0.05 0.02; Ru -2.63 -0.05 0.02; Ru 1.35 -2.34 0.04; Ru -1.35 -2.34 0.04; Ru 0.00 3.06 -2.04; Ru 2.70 -1.61 -2.05; Ru -2.70 -1.61 -2.05; Ru 0.00 -0.05 -4.16"}, "other site 1": {"energy_over_the_lowest_site_eV": 0.075, "place": "0.3 Å from an hcp hollow (above an atom of the second layer)", "nearest_neighbours_A": "2 Ru at 2.33, 1 Ru at 2.49", "height_over_the_clean_slab's_outermost_atom_A": 1.28, "most_displaced_atom_of_the_slab": "Sb, by 0.65 Å", "adatom's_Bader_charge_e": -0.1, "adatom's_Hirshfeld_moment_muB": 0.0, "change_in_the_work_function_eV": -0.31, "atoms_around_the_adatom_A": "Ru 0.00 0.00 0.00; Ru -0.22 1.57 -1.71; Ru 1.25 -0.97 -1.71; Ru -1.63 -0.94 -1.62; Sb 2.44 1.41 -0.64; Sb -3.05 1.38 -1.30; Sb -0.33 -3.33 -1.30; Ru -0.24 -0.14 -3.79"}}, "clean_surface": {"work_function_eV": {"PBEsol": 4.6, "r²SCAN+rVV10": 4.6, "RPBE": 4.33}, "top_layer's_d_band_centre_from_the_Fermi_level_eV": {"PBEsol": {"Ru": -1.45}}, "largest_Hirshfeld_moment_of_an_atom_muB": {"PBEsol": 0.0, "r²SCAN+rVV10": 0.49, "RPBE": 0.0}}, "free_atom": {"moment_muB": {"PBEsol": 4.0, "r²SCAN+rVV10": 4.0, "RPBE": 4.0}}, "notes_on_the_results": {"doubts": ["The methods give the adatom unlike spins at its lowest site, with 0.0 μB in PBEsol, 1.7 μB in r²SCAN+rVV10 and 0.0 μB in RPBE.", "The clean slab is magnetic in r²SCAN+rVV10 (up to 0.49 μB on an atom), but not in PBEsol and RPBE. That magnetism may be an error of the functional, which its values then carry."]}, "run_times": ["r²SCAN+rVV10 relaxation of a bulk metal in the DFT code (2 atoms): 12 s on 8 vCPUs (AMD EPYC).", "r²SCAN+rVV10 relaxation of a clean slab (64 atoms): 920 s on 16 vCPUs (AMD EPYC).", "PBEsol relaxation of a bulk metal in the DFT code (2 atoms): 8 s on 8 vCPUs (AMD EPYC).", "PBEsol relaxation of a clean slab, 2 runs (64 atoms): 103 to 359 s each on 16 vCPUs (AMD EPYC).", "search for sites and paths on the learned potential PET-MAD-S v1.6.0 (65 atoms): 927 s on 8 vCPUs (AMD EPYC).", "PBEsol single points that steer the search in the DFT code, 7 runs (65 atoms): 55 to 421 s each on 16 vCPUs (AMD EPYC, Intel Xeon).", "search for sites and paths on the learned potential PET-OMAD-S v1.0.0, corrected to the DFT points so far (65 atoms): 173 s on 16 vCPUs (AMD EPYC).", "search for sites and paths on the learned potential PET-OMAD-S v1.0.0, corrected to the DFT points so far, 7 runs (65 atoms): 184 to 404 s each on 8 vCPUs (AMD EPYC, Intel Xeon).", "PBEsol points that settle a minimum, and its search for lower states, in the DFT code, 3 runs (65 atoms): 295 to 452 s each on 16 vCPUs (AMD EPYC).", "PBEsol points that settle a saddle, and its search for lower states, in the DFT code, 3 runs (65 atoms): 571 to 944 s each on 16 vCPUs (AMD EPYC).", "PBEsol single point of a clean slab, with the search for lower states, in the DFT code (64 atoms): 216 s on 16 vCPUs (AMD EPYC).", "PBEsol states of a free atom in the DFT code (1 atoms): 14 s on 8 vCPUs (AMD EPYC).", "PBEsol single points for the adatom's vibrations in the DFT code, 2 runs (65 atoms): 149 to 172 s each on 16 vCPUs (AMD EPYC).", "r²SCAN+rVV10 single point of a clean slab, with the search for lower states, in the DFT code (64 atoms): 425 s on 16 vCPUs (AMD EPYC).", "r²SCAN+rVV10 states of a free atom in the DFT code (1 atoms): 40 s on 8 vCPUs (AMD EPYC).", "r²SCAN+rVV10 points that settle a minimum, and its search for lower states, in the DFT code, 2 runs (65 atoms): 1,011 to 1,290 s each on 16 vCPUs (AMD EPYC).", "r²SCAN+rVV10 points that settle a saddle, and its search for lower states, in the DFT code, 2 runs (65 atoms): 1,019 to 1,066 s each on 16 vCPUs (AMD EPYC).", "RPBE relaxation of a bulk metal in the DFT code (2 atoms): 8 s on 8 vCPUs (AMD EPYC).", "RPBE relaxation of a clean slab, 2 runs (64 atoms): 139 to 420 s each on 16 vCPUs (AMD EPYC).", "RPBE single point of a clean slab, with the search for lower states, in the DFT code (64 atoms): 388 s on 16 vCPUs (Intel Xeon).", "RPBE states of a free atom in the DFT code (1 atoms): 16 s on 8 vCPUs (AMD EPYC).", "RPBE points that settle a minimum, and its search for lower states, in the DFT code, 2 runs (65 atoms): 313 to 619 s each on 16 vCPUs (AMD EPYC, Intel Xeon).", "RPBE points that settle a saddle, and its search for lower states, in the DFT code, 2 runs (65 atoms): 527 to 819 s each on 16 vCPUs (AMD EPYC).", "PBEsol single points that steer the search in the DFT code (65 atoms): 10 s on one H100.", "PBEsol points that settle a saddle, and its search for lower states, in the DFT code (65 atoms): 65 s on one H100.", "PBEsol single points for the adatom's vibrations in the DFT code (65 atoms): 23 s on one H100.", "r²SCAN+rVV10 points that settle a saddle, and its search for lower states, in the DFT code, 2 runs (65 atoms): 51 to 63 s each on one H100.", "RPBE points that settle a saddle, and its search for lower states, in the DFT code, 2 runs (65 atoms): 41 to 46 s each on one H100."]}